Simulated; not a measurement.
{"formula": "LiCu5Br12", "space_group": "C2/m", "property": "electric field gradients and quadrupole couplings", "method": {"name": "r²SCAN+rVV10", "program": "dft", "known_error": "In our tests on 74 crystals, none a known magnet or with a U, 83 quadrupole couplings lay typically 10% from the measured ones, but small ones can be far off, and in four salts with nearly degenerate d orbitals Fe's Mössbauer splittings were mostly 1.6 to 3 times too large."}, "notes": ["The gradients are for atoms at rest. Vzz is the tensor's principal value of largest size. A coupling is the size of eQVzz/h, for the isotope's tabulated quadrupole moment Q (Stone, IAEA, INDC(NDS)-0833, 2021). A site's number counts its element's sites in the structure's order.", "The gradients are those of the magnetic state, whose order, uneven filling of the orbitals or slight distortion can give a site a gradient or an asymmetry that the structure's symmetry forbids. Where it makes a site's atoms differ, the largest is given. An NQR line leaves out the hyperfine field of that order, which would split it.", "The remaining notes are on the crystal's structure and ground state.", "Without a U, the gap in r²SCAN+rVV10 of a compound with moments on an open d shell can be several times too narrow.", "r²SCAN+rVV10 can choose the wrong magnetic order, or give one to a crystal that really has none."], "caution": "Some of these results are doubtful; see the notes after them.", "values": {"sites": {"Li": {"Vzz_1e21_V_per_m2": 0.145, "asymmetry": 0.01, "isotope": "7Li", "quadrupole_coupling_size_MHz": 0.14, "highest_NQR_line_MHz": 0.07}, "Cu1": {"Vzz_1e21_V_per_m2": -9.73, "asymmetry": 0.02, "Vzz_axis": "at 90° to its shortest bond (to Br)", "isotope": "63Cu", "quadrupole_coupling_size_MHz": 51.8, "highest_NQR_line_MHz": 25.9}, "Cu2": {"Vzz_1e21_V_per_m2": -11.9, "asymmetry": 0.03, "Vzz_axis": "at 89° to its shortest bond (to Br)", "isotope": "63Cu", "quadrupole_coupling_size_MHz": 63.1, "highest_NQR_line_MHz": 31.5}, "Cu3": {"Vzz_1e21_V_per_m2": -10.3, "asymmetry": 0.01, "Vzz_axis": "at 90° to its shortest bond (to Br)", "isotope": "63Cu", "quadrupole_coupling_size_MHz": 54.7, "highest_NQR_line_MHz": 27.3}, "Br1": {"Vzz_1e21_V_per_m2": -24.5, "asymmetry": 0.45, "isotope": "79Br", "quadrupole_coupling_size_MHz": 183, "highest_NQR_line_MHz": 94.4}, "Br2": {"Vzz_1e21_V_per_m2": -33.3, "asymmetry": 0.95, "isotope": "79Br", "quadrupole_coupling_size_MHz": 248, "highest_NQR_line_MHz": 142}, "Br3": {"Vzz_1e21_V_per_m2": -24.4, "asymmetry": 0.26, "isotope": "79Br", "quadrupole_coupling_size_MHz": 182, "highest_NQR_line_MHz": 91.9}, "Br4": {"Vzz_1e21_V_per_m2": 39.9, "asymmetry": 0.04, "isotope": "79Br", "quadrupole_coupling_size_MHz": 298, "highest_NQR_line_MHz": 149}}}, "structure": {"cell": {"a": 7.101, "b": 10.449, "c": 12.428, "beta": 102.33}, "sites": [["Li", "2a", 0, 0, 0], ["Cu", "2d", 0, 0.5, 0.5], ["Cu", "4g", 0, 0.33, 0], ["Cu", "4h", 0, 0.1676, 0.5], ["Br", "4i", 0.0685, 0, 0.3789], ["Br", "4i", 0.3411, 0, 0.8855], ["Br", "8j", 0.0717, 0.3334, 0.3798], ["Br", "8j", 0.1683, 0.1789, 0.1249]], "relaxed_in": "r²SCAN+rVV10", "starting_structure": "a calculated one from the Alexandria database"}, "ground_state": {"method": "r²SCAN+rVV10", "program": "dft", "energy_above_hull_meV_per_atom": 21, "magnetic_order": "antiferromagnetic", "kind_of_order_is_decided_in_this_method": false}, "notes_on_the_results": {"notes": ["By Löwdin's projections, Cu1's d orbitals hold 9.52 electrons, and dxy + dx²−y² − (dxz + dyz)/2 − dz² is −0.43, with z along the axis of Vzz; Cu2's d orbitals hold 9.50 electrons, and dxy + dx²−y² − (dxz + dyz)/2 − dz² is −0.45, with z along the axis of Vzz; Cu3's d orbitals hold 9.51 electrons, and dxy + dx²−y² − (dxz + dyz)/2 − dz² is −0.44, with z along the axis of Vzz. These counts move charge from anions to cations, so they compare only between sites with like neighbours, and to about 0.03 electron. A positive imbalance makes Vzz more positive, but uneven p orbitals, which aren't counted, often outweigh it.", "Where the asymmetry is near 1, Vzz's sign and axis say little.", "The remaining notes are on the crystal's structure and ground state.", "The magnetic order is undecided, since the lowest states are too close to rank with confidence."]}, "run_times": {"this_property": ["r²SCAN+rVV10 single point with electric field gradients (36 atoms, 128 k-points, spin-polarised): 13 min on 16 vCPUs (Intel Xeon).", "r²SCAN+rVV10 single point (36 atoms, 128 k-points, spin-polarised): 6.8 min on 16 vCPUs (AMD EPYC).", "Together these used 5.2 vCPU-hours."]}}